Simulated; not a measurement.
{"formula": "La3YSe6", "space_group": "P2_1/c", "property": "electric field gradients and quadrupole couplings", "method": {"name": "r²SCAN+rVV10", "program": "dft", "known_error": "In our tests on 74 crystals, 83 quadrupole couplings of various elements lay typically 10% from the measured ones, and within 25% four times in five, though small ones can be far off."}, "notes": ["The gradients are for atoms at rest. Vzz is the tensor's principal value of largest size. A coupling is the size of eQVzz/h, for the isotope's tabulated quadrupole moment Q (Stone, IAEA, INDC(NDS)-0833, 2021). A site's number counts its element's sites in the structure's order.", "The remaining notes are on the crystal's structure and ground state.", "The gap in r²SCAN+rVV10 is typically 20 to 30% too narrow, by our tests."], "caution": "Some of these results are doubtful; see the notes after them.", "values": {"sites": {"La1": {"Vzz_1e21_V_per_m2": -3.93, "asymmetry": 0.19, "Vzz_axis": "at 22° to its shortest bond (to Se)", "isotope": "139La", "quadrupole_coupling_size_MHz": 19.6, "highest_NQR_line_MHz": 4.18}, "La2": {"Vzz_1e21_V_per_m2": -11.5, "asymmetry": 0.62, "Vzz_axis": "at 22° to its shortest bond (to Se)", "isotope": "139La", "quadrupole_coupling_size_MHz": 57.3, "highest_NQR_line_MHz": 11.8}, "Y": {"Vzz_1e21_V_per_m2": -3.37, "asymmetry": 0.26}, "Se1": {"Vzz_1e21_V_per_m2": 3.81, "asymmetry": 0.87}, "Se2": {"Vzz_1e21_V_per_m2": 6.4, "asymmetry": 0.79}, "Se3": {"Vzz_1e21_V_per_m2": -7.34, "asymmetry": 0.84}}}, "structure": {"cell": {"a": 7.087, "b": 7.842, "c": 12.654, "beta": 122.93}, "sites": [["La", "2a", 0, 0, 0], ["La", "4e", 0.2933, 0.0987, 0.7528], ["Y", "2d", 0.5, 0, 0.5], ["Se", "4e", 0.102, 0.0615, 0.258], ["Se", "4e", 0.2563, 0.679, 0.0775], ["Se", "4e", 0.4114, 0.188, 0.0766]], "relaxed_in": "r²SCAN+rVV10", "starting_structure": "a calculated one from the Alexandria database"}, "ground_state": {"method": "r²SCAN+rVV10", "program": "dft", "energy_above_hull_meV_per_atom": 76, "magnetic_order": "none"}, "notes_on_the_results": {"notes": ["Where the asymmetry is near 1, Vzz's sign and axis say little.", "The remaining notes are on the crystal's structure and ground state.", "The crystal lies 76 meV per atom above another structure of this formula, one built by analogy with a form of La₃LuSe₆, in space group Pnnm."]}, "run_times": {"this_property": ["r²SCAN+rVV10 single point with electric field gradients (20 atoms, 72 k-points): 21 s on 16 vCPUs (Intel Xeon)."]}}